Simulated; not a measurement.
{"title": "A matched pair for the selective deposition of Mo: MoO₂(acac)₂, with SiMe₂(NMe₂)₂ as the inhibitor, on W(110) and on Si₃N₄", "precursor": "MoO₂(acac)₂ [bis(acetylacetonato)dioxomolybdenum]", "inhibitor": "SiMe₂(NMe₂)₂ [bis(dimethylamino)dimethylsilane]", "co-reactant": "H₂ [hydrogen]", "series": ["Selective deposition: each precursor, after SiMe₂(NMe₂)₂ [bis(dimethylamino)dimethylsilane], on two surfaces. The first is bare W(110), and the second is amorphous Si₃N₄ with 4.3 NH₂ and 4.3 NH per nm²", "Selective deposition: MoO₂(acac)₂ [bis(acetylacetonato)dioxomolybdenum], after each inhibitor, on two surfaces. The first is bare W(110), and the second is amorphous Si₃N₄ with 4.3 NH₂ and 4.3 NH per nm²"], "method": "Plane-wave PAW DFT, on periodic slabs. Learned potentials quenched any glass and proposed the poses and paths, and r²SCAN+rVV10 refined the lowest, so it gives the structures, bond lengths and charges. The other functionals' energies are single points on those structures, with hybrids only where the slab has a gap. A lower pose or path may exist, and only a few sorts of first reaction were searched. On a layer those were up to three sorts at what is left of the surface, and one attack on the inhibitor.", "known_errors": "Such calculations failed our test of whether they predict a measured selectivity. A kinetic rule, which we fixed beforehand, turned their energies into a call of growth on one surface, on the other, or with no selectivity. It was right for 22 of 50 published cases (44%), where always saying “no selectivity” is right for 25. Of the 25 selective cases it got 6 and had 3 backwards, and it called 9 of the other 25 selective. Where all the functionals agreed it was right for 19 of 38. On 24 further cases it got 11, as does that same guess. This tests the slabs, the energies and that rule together, and says nothing of any one energy's accuracy. The simpler comparisons of rates that are given here weren't tested themselves, and neither they nor the methods' agreement should be read as a forecast of whether or where a film grows. Each surface is one small, ideal patch, which is taken to stay as it is. A rate is that of the most reactive site that was found, however scarce, so a face with few such sites can seem as reactive as one with many. Steps, grain boundaries, dirt, later reactions, the precursor's decomposition in the gas and the growth of nuclei are left out, so a ratio of first steps' rates isn't a film's selectivity. This method's transition states missed our check against measurements: r²SCAN+rVV10 put 18 of 19, mostly of small molecules on silicon and metals, lower against the gas than experiments do, and was off by 0.38 eV on average (76% of their mean size, or 3.7 decades in a rate at 250 °C), and rev-vdW-DF2 by 0.30 eV (59%). A second check judged r²SCAN+rVV10's mean errors by pass marks that we fixed beforehand. Its measurements are mostly of small molecules, and its desorptions mostly of weakly bound ones, near 200 K. The 55 free-energy barriers to desorption from metals were 22% off, mostly too high, which passes, but is no better than guessing one value for all (rev-vdW-DF2 was 30% off, mostly too low, and misses). Without Au and Ag r²SCAN+rVV10's error is 32%, which would miss. The 31 on bare oxides and graphite were 18% off, which passes (rev-vdW-DF2 was 29% off, and misses). The 20 prefactors of desorption were 1.5 decades off, mostly too high, which only just passes, but is no better than guessing one value for all. The 16 free-energy barriers to a first reaction on metals were 26% off, mostly too low, which misses (rev-vdW-DF2 was 26% off, mostly too low, and misses). The 14 free-energy barriers to a layer's decomposition on metals were 51% off, mostly too high, which misses, and is no better than guessing one value for all (rev-vdW-DF2 was 50% off, and misses). The worst was four times too high, in a perfect layer that left its fragments no free site, and 3 more layers gave no value. The 10 chances that a precursor reacts at a collision were 4.2 decades off, too high in 8, which misses, and is no better than guessing one value for all (rev-vdW-DF2 was 4.0 decades off, too high in 8, and misses). About half of those references are our estimates from the dose that saturates a face, whereas the calculation is for its best site. The 12 chances that H₂ or CH₄ reacts at a collision with a metal were 1.6 decades off, too high in 12, which passes (rev-vdW-DF2 was 1.0 decades off, too high in 10, and passes). The 43 full layers' densities were 27% off, which misses. On metals the outcome was right for 42 of 43 molecules that react on heating, and 18 of 27 that leave whole, which misses. Another 5 of its slowest cases hadn't ended. No rate was checked for a precursor of Mo, Ru or Hf, on a native oxide, or for any precursor on a layer. The Si₃N₄ slab isn't in its lowest form. The values here count from the slab as it was prepared, unless they say otherwise.", "definitions": "Energies are electronic ones, in eV, with no zero-point term. A binding energy, a top and a reaction energy count from the surface and the molecule apart, and are negative where they lie lower. A reaction's top is its highest saddle, or what stands in for one, and its products may lie higher still. Its barrier is that top above the whole molecule's bound state, as it's given. No barrier was searched between that state and the gas or a path's start, so the desorption barrier is taken as the binding's size. A reaction's values are those of the site where its path was followed, and its product may lie lower at another. A table of the fastest reaction's rates takes each method's own fastest at each temperature. But on a layer each reaction's way in from the gas was followed too, and gives the top where it's the harder step. A layer's loss counts from the intact layer, with any co-reactant apart. It's that of one of the better-held molecules, so a weaker one may go sooner, and the last ones later. A method that has no value for it is given r²SCAN+rVV10's in the fates. Those and the uptakes are a freshly dosed layer's, before any co-reactant. A star marks what is bound to the surface, and ·H a molecule or ligand that has taken up a hydrogen.", "rates": {"about": "Rates are by transition-state theory, from each named method's energies on r²SCAN+rVV10's structures, with a value for each temperature. The spread is the range of the methods' logarithms. rev-vdW-DF2 and optB88-vdW are close kin, so their agreement shows little. Gases are ideal, with their translation, rigid rotation, symmetry number and spin. Calculated vibrations are r²SCAN+rVV10's harmonic ones, of the whole molecule and of the surface's light atoms that it engages. A small imaginary one counts as real, and any under 50 cm⁻¹ is raised to that. Estimated vibrations come from a rule of ours, which turns a gas's rigid motions into soft vibrations and is fitted to calculated ones, so their prefactors are only typical ones. On 919 calculated states, most of them outside that fit, it misses the free energy's thermal part by 12% on average (about 13-fold in a rate at 280 °C), and by far more with bulky ligands, so it's shifted to match a like calculated state where there is one. For a bulky precursor that is bonded or reacting on an insulator's layer, that shift instead comes from fits of ours to how tightly its structure is held, made on about 4,000 calculated states. With each face left out in turn, they miss those states' thermal part by 5% on average (about threefold in a rate at 250 °C). They're less sure in the most crowded states, and at a top that is no saddle. On a conductor's layer the same fits are used, and are less sure, since they were made on insulators. They're corrected there by half of their mean miss on the clean face, for that precursor or else for others. Every site is taken to cover 0.2 nm², to match the calculated one, to ignore its neighbours and to trap each molecule that strikes it while it's empty. Desorption follows from that by detailed balance. “At once” marks a constant over kT/h, about 10¹³ s⁻¹, where this theory fails and no spread is given. A reaction's rate is how fast an unreacted site is converted for good, if that were its only reaction. A product can fall back until its by-product leaves, or until a further step uses it up, which is assumed to take a second. Only the time that a site spends unreacted is counted, so a rate can exceed that step's. A layer's group that leaves as a molecule counts as lost only once it's in the gas. An H atom that splits off an arriving molecule on a metal is assumed not to return. The rate includes the wait for a molecule, so it can't exceed the collisions, and methods that all reach that limit may still differ on the barrier. Tunnelling, other conformers and a weakly bound molecule's free gliding are left out, so the spread isn't the whole error. These are single steps on an ideal face, and not rates of growth.", "celsius": [150, 250, 350], "pressures_Pa": {"precursor": 10, "inhibitor": 100, "co-reactant": 100}}, "surfaces": {"W(110)": {"is": "bare W(110)", "work_function_eV": {"r²SCAN+rVV10": 4.99}}, "Si₃N₄": {"is": "amorphous Si₃N₄ with 4.3 NH₂ and 4.3 NH per nm²", "note": "This is one patch of 1.2 nm² of one glass, whose sites differ from each other and from other patches'. Its top has tetrahedra that share an edge, which may be unusually reactive.", "slab's_band_edges_from_the_vacuum_eV": {"r²SCAN+rVV10": {"highest_filled": -4.53, "lowest_empty": -0.76}, "HSE06-D3(BJ)": {"highest_filled": -5.15, "lowest_empty": -0.75}}}}, "precursor_on_the_clean_surfaces": {"W(110)": {"cell": "1.48 nm², 84 atoms before the gas, 3×3 k-points and 540 eV", "doubts": ["Some of these results are doubtful; see the notes after them."], "whole_molecule": {"held_by": "7 bonds between its O and the face's W, 3 bonds between its Mo and the face's W and 4 bonds between its C and the face's W", "shortest_distances_Å": {"its O to the face's W": 2.01, "its Mo to the face's W": 2.82, "its C to the face's W": 2.33}, "its_most_stretched_bond": "Mo–O, by 24%", "bader_charge_of_the_bound_molecule_e": -2.5, "binding_energy_eV": {"r²SCAN+rVV10": -6.31, "rev-vdW-DF2": -5.32, "optB88-vdW": -5.24, "spread": "1.07 eV (17%)"}, "vibrations": "calculated", "desorption": {"log10_prefactor_per_second_at_250_C": 21.8, "log10_rate_constant_per_second": {"r²SCAN+rVV10": [-53.7, -39.2, -29.4], "rev-vdW-DF2": [-41.9, -29.7, -21.5], "optB88-vdW": [-41.0, -28.9, -20.8], "spread": [12.7, 10.3, 8.6]}}}, "fastest_reaction_by_r²SCAN+rVV10_at_250_C": {"equation": "MoO₂(acac)₂ → C₁₀H₁₃MoO₆* + H*, by C–H scission", "sort": "scission of one of its C–H bonds", "lengths_at_its_top_Å": {"C–H, parting": 1.45}, "bader_charge_of_the_gas's_atoms_at_its_end_e": -3.41, "barrier_eV": {"r²SCAN+rVV10": 0.0, "rev-vdW-DF2": -0.1, "optB88-vdW": 0.06, "spread": "0.16 eV"}, "top_eV": {"r²SCAN+rVV10": -6.31, "rev-vdW-DF2": -5.42, "optB88-vdW": -5.18, "spread": "1.13 eV (18%)"}, "reaction_energy_eV": {"r²SCAN+rVV10": -7.36, "rev-vdW-DF2": -6.38, "optB88-vdW": -6.18, "spread": "1.18 eV (16%)"}, "vibrations": "calculated"}, "log10_rate_of_the_fastest_reaction_per_site_per_second": {"r²SCAN+rVV10": [4.2, 4.1, 4.1], "rev-vdW-DF2": [4.2, 4.1, 4.1], "optB88-vdW": [4.2, 4.1, 4.1], "spread": [0.0, 0.0, 0.0]}, "other_reactions": [{"equation": "MoO₂(acac)₂ → MoO(acac)₂* + O*", "doubts": ["Some of these results are doubtful; see the notes after them."], "r²SCAN+rVV10": {"top_eV": -6.26, "reaction_energy_eV": -7.15}, "notes_on_the_results": {"doubts": ["One of its bonds parts where no saddle was located, so its saddle is that of another stage.", "Its saddle is very loose, or another motion's.", "Its reaction energy is that of a lower form of the product, to which no way was calculated."]}}, {"equation": "MoO₂(acac)₂ → MoO₂(acac)* + acac*", "doubts": ["Some of these results are doubtful; see the notes after them."], "r²SCAN+rVV10": {"top_eV": -5.49, "reaction_energy_eV": -6.48}, "notes_on_the_results": {"doubts": ["At 250 °C its product mostly falls back.", "One of its bonds parts where no saddle was located, so its saddle is that of another stage.", "Its reaction energy is that of a lower form of the product, to which no way was calculated."]}}], "notes_on_the_results": {"doubts": ["The bound molecule has a bond far longer than in the gas (Mo–O, by 24%), so it's only loosely called whole."]}}, "Si₃N₄": {"cell": "2.33 nm², 210 atoms before the gas, 1×1 k-points and 540 eV", "doubts": ["Some of these results are doubtful; see the notes after them."], "whole_molecule": {"held_by": "1 hydrogen bond between its O and the face's H", "shortest_distances_Å": {"its O to the face's H": 2.16}, "bader_charge_of_the_bound_molecule_e": -0.04, "binding_energy_eV": {"r²SCAN+rVV10": -1.21, "rev-vdW-DF2": -1.01, "optB88-vdW": -1.36, "HSE06-D3(BJ)": -1.36, "spread": "0.35 eV (29%)"}, "vibrations": "calculated", "desorption": {"log10_prefactor_per_second_at_250_C": 19.5, "log10_rate_constant_per_second": {"r²SCAN+rVV10": [6.3, 8.9, 10.6], "rev-vdW-DF2": [8.6, 10.7, 12.1], "optB88-vdW": [4.5, 7.4, 9.3], "HSE06-D3(BJ)": [4.5, 7.4, 9.3], "spread": [4.1, 3.3, 2.8]}}}, "fastest_reaction_by_r²SCAN+rVV10_at_250_C": {"equation": "N–H* + MoO₂(acac)₂ → N–MoO₂(acac)* + Hacac", "doubts": ["Some of these results are doubtful; see the notes after them."], "sort": "exchange of its acac with the face's N–H", "lengths_at_its_top_Å": {"N–H, parting": 1.5, "H–O, forming": 1.1, "Mo–N, forming": 2.06}, "barrier_eV": {"r²SCAN+rVV10": 0.72, "rev-vdW-DF2": 0.68, "optB88-vdW": 0.71, "HSE06-D3(BJ)": 0.66, "spread": "0.06 eV (8%)"}, "top_eV": {"r²SCAN+rVV10": -0.49, "rev-vdW-DF2": -0.33, "optB88-vdW": -0.65, "HSE06-D3(BJ)": -0.7, "ωB97M-V": -0.49, "spread": "0.37 eV (76%)"}, "reaction_energy_with_the_by_product_in_the_gas_eV": {"r²SCAN+rVV10": -0.03, "rev-vdW-DF2": -0.05, "optB88-vdW": -0.16, "HSE06-D3(BJ)": -0.38, "ωB97M-V": -0.02, "spread": "0.36 eV"}, "the_same_with_the_product_settled_to_a_lower_form_which_the_rates_do_not_use_eV": {"r²SCAN+rVV10": -0.21, "rev-vdW-DF2": -0.21, "optB88-vdW": -0.33, "HSE06-D3(BJ)": -0.59, "ωB97M-V": -0.25, "spread": "0.38 eV (181%)"}, "desorption_barrier_of_the_by_product_eV": {"r²SCAN+rVV10": 0.81, "rev-vdW-DF2": 0.62, "optB88-vdW": 0.84, "HSE06-D3(BJ)": 0.69, "ωB97M-V": 0.86, "spread": "0.24 eV (30%)"}, "vibrations": "calculated", "log10_prefactor_per_second_at_250_C": 12.6, "notes_on_the_results": {"doubts": ["Another proposed path, which might be lower, came to nothing in DFT."]}}, "log10_rate_of_the_fastest_reaction_per_site_per_second": {"r²SCAN+rVV10": [3.0, 1.9, 1.1], "rev-vdW-DF2": [1.2, 0.4, -0.2], "optB88-vdW": [4.0, 3.3, 2.4], "HSE06-D3(BJ)": [4.1, 3.7, 2.8], "spread": [2.9, 3.3, 3.0]}, "other_reactions": [{"equation": "N–H* + MoO₂(acac)₂ → N–MoO(OH)(acac)₂*", "doubts": ["Some of these results are doubtful; see the notes after them."], "r²SCAN+rVV10": {"top_eV": -0.32, "reaction_energy_eV": -0.7}, "notes_on_the_results": {"doubts": ["At 250 °C its product mostly falls back.", "Its reaction energy is that of a lower form of the product, to which no way was calculated."]}}], "notes_on_the_results": {"doubts": ["D3's coefficients for Mo switch near these structures, by a step of about 0.13 eV for each such atom, so HSE06-D3(BJ)'s values are less sure."]}}}, "inhibitor_on_the_clean_surfaces": {"W(110)": {"cell": "1.13 nm², 64 atoms before the gas, 3×3 k-points and 510 eV", "whole_molecule": {"held_by": "2 bonds between its N and the face's W", "shortest_distances_Å": {"its N to the face's W": 2.38}, "its_most_stretched_bond": "Si–N, by 5%", "bader_charge_of_the_bound_molecule_e": -0.11, "binding_energy_eV": {"r²SCAN+rVV10": -1.95, "rev-vdW-DF2": -1.6, "optB88-vdW": -1.61, "spread": "0.35 eV (18%)"}, "vibrations": "calculated", "desorption": {"log10_prefactor_per_second_at_250_C": 20.9, "log10_rate_constant_per_second": {"r²SCAN+rVV10": [-1.4, 2.9, 5.7], "rev-vdW-DF2": [2.7, 6.2, 8.5], "optB88-vdW": [2.5, 6.1, 8.4], "spread": [4.1, 3.3, 2.8]}}}, "fastest_reaction_by_r²SCAN+rVV10_at_250_C": {"equation": "SiMe₂(NMe₂)₂ → C₆H₁₇N₂Si* + H*, by C–H scission", "sort": "scission of one of its C–H bonds", "lengths_at_its_top_Å": {"C–H, parting": 1.41}, "bader_charge_of_the_gas's_atoms_at_its_end_e": -0.96, "barrier_eV": {"r²SCAN+rVV10": 0.21, "rev-vdW-DF2": 0.23, "optB88-vdW": 0.34, "spread": "0.13 eV (62%)"}, "top_eV": {"r²SCAN+rVV10": -1.74, "rev-vdW-DF2": -1.37, "optB88-vdW": -1.27, "spread": "0.47 eV (27%)"}, "vibrations": "calculated and estimated", "log10_prefactor_per_second_at_250_C": 12.4}, "log10_rate_of_the_fastest_reaction_per_site_per_second": {"r²SCAN+rVV10": [5.3, 5.3, 5.2], "rev-vdW-DF2": [5.3, 5.3, 5.2], "optB88-vdW": [5.3, 5.3, 5.2], "spread": [0.0, 0.0, 0.0]}, "other_reactions": [{"equation": "SiMe₂(NMe₂)₂ → SiMe₂(NMe₂)* + NMe₂*", "doubts": ["Some of these results are doubtful; see the notes after them."], "r²SCAN+rVV10": {"top_eV": -1.76}, "notes_on_the_results": {"doubts": ["On its path the molecule comes near its periodic image, so the values include that contact.", "Its reaction energy is that of a lower form of the product, to which no way was calculated."]}}]}, "Si₃N₄": {"cell": "1.16 nm², 105 atoms before the gas, 1×1 k-points and 510 eV", "whole_molecule": {"held_by": "1 hydrogen bond between its N and the face's H", "shortest_distances_Å": {"its N to the face's H": 2.31}, "bader_charge_of_the_bound_molecule_e": 0.0, "binding_energy_eV": {"r²SCAN+rVV10": -0.75, "rev-vdW-DF2": -0.66, "optB88-vdW": -0.92, "HSE06-D3(BJ)": -0.81, "ωB97M-V": -0.87, "spread": "0.26 eV (35%)"}, "vibrations": "calculated", "desorption": {"log10_prefactor_per_second_at_250_C": 18.2, "log10_rate_constant_per_second": {"r²SCAN+rVV10": [10.6, 12.0, 13.0], "rev-vdW-DF2": [11.7, 12.9, "at once"], "optB88-vdW": [8.6, 10.4, 11.7], "HSE06-D3(BJ)": [9.9, 11.5, 12.5], "ωB97M-V": [9.2, 11.0, 12.1], "spread": [3.1, 2.5, null]}}}, "fastest_reaction_by_r²SCAN+rVV10_at_250_C": {"equation": "N–H* + SiMe₂(NMe₂)₂ → N–SiMe₂(NMe₂)* + HNMe₂", "sort": "exchange of its NMe₂ with the face's N–H", "lengths_at_its_top_Å": {"N–H, parting": 1.69, "H–N, forming": 1.07, "Si–N, forming": 2.45}, "barrier_eV": {"r²SCAN+rVV10": 1.43, "rev-vdW-DF2": 1.38, "optB88-vdW": 1.43, "HSE06-D3(BJ)": 1.43, "ωB97M-V": 1.49, "spread": "0.11 eV (8%)"}, "top_eV": {"r²SCAN+rVV10": 0.68, "rev-vdW-DF2": 0.72, "optB88-vdW": 0.5, "HSE06-D3(BJ)": 0.61, "ωB97M-V": 0.62, "spread": "0.22 eV (32%)"}, "reaction_energy_with_the_by_product_in_the_gas_eV": {"r²SCAN+rVV10": -0.47, "rev-vdW-DF2": -0.41, "optB88-vdW": -0.56, "HSE06-D3(BJ)": -0.62, "ωB97M-V": -0.55, "spread": "0.21 eV (45%)"}, "desorption_barrier_of_the_by_product_eV": {"r²SCAN+rVV10": 0.43, "rev-vdW-DF2": 0.41, "optB88-vdW": 0.52, "HSE06-D3(BJ)": 0.48, "ωB97M-V": 0.45, "spread": "0.11 eV (26%)"}, "vibrations": "calculated", "log10_prefactor_per_second_at_250_C": 11.3}, "log10_rate_of_the_fastest_reaction_per_site_per_second": {"r²SCAN+rVV10": [-10.9, -9.2, -8.0], "rev-vdW-DF2": [-11.4, -9.6, -8.3], "optB88-vdW": [-8.8, -7.5, -6.6], "HSE06-D3(BJ)": [-10.1, -8.6, -7.5], "ωB97M-V": [-10.3, -8.7, -7.6], "spread": [2.6, 2.1, 1.7]}}}, "inhibitor_layers": {"W(110)": {"form": "a layer of SiC₄H₁₂N and C₂H₆N from SiMe₂(NMe₂)₂, held by Si–W and N–W bonds (SiMe₂(NMe₂)₂ → SiC₄H₁₂N* + C₂H₆N*)", "molecules_in_the_cell": 2, "molecules_per_nm2": 1.3, "height_Å": 4.6, "bonds_to_the_face_of_its_largest_fragment": {"Si–W": {"for_each_molecule": 2.0, "mean_Å": 2.73}, "N–W": {"for_each_molecule": 1.0, "mean_Å": 2.28}}, "share_of_the_face_hidden_from_above": 0.83, "widest_opening_from_above_Å": 2.0, "widest_opening_with_one_missing_Å": 6.2, "energy_of_adding_the_first_eV": {"r²SCAN+rVV10": -3.34, "rev-vdW-DF2": -3.0, "optB88-vdW": -2.93, "spread": "0.41 eV (12%)"}, "loss_by_heat": {"equation": "C₄H₁₂NSi* → CH₃* + C₃H₉NSi*", "doubts": ["Only the scission of one of each molecule's Si–C bonds was searched. Its other bonds may part far sooner.", "Some of these results are doubtful; see the notes after them."], "top_eV": {"r²SCAN+rVV10": 0.74, "rev-vdW-DF2": 0.73, "optB88-vdW": 0.76, "spread": "0.03 eV (4%)"}, "reaction_energy_eV": {"r²SCAN+rVV10": 0.48, "rev-vdW-DF2": 0.46, "optB88-vdW": 0.49, "spread": "0.03 eV (6%)"}, "vibrations": "calculated and estimated", "log10_rate_of_crossing_its_top_per_molecule_per_second": {"r²SCAN+rVV10": [4.2, 5.9, 7.0], "rev-vdW-DF2": [4.4, 6.0, 7.1], "optB88-vdW": [4.0, 5.7, 6.9], "spread": [0.4, 0.3, 0.2]}, "notes_on_the_results": {"doubts": ["By r²SCAN+rVV10 at 250 °C its product mostly falls back, so its rate of crossing is an upper limit on its decomposing by this path.", "In C₄H₁₂NSi* → CH₃* + C₃H₉NSi* nothing was followed to the gas. Its products lie where the path ended, which may be far above their lowest places. So the molecule may decompose nearly as fast as it crosses that top."]}}}, "Si₃N₄": {"no_layer": "No layer was built, since by r²SCAN+rVV10 the whole molecule leaves within a second even at 100 °C, and no reaction that was found would leave a lasting product within an hour at 1 kPa and up to 400 °C."}}, "precursor_on_a_layer_with_one_molecule_missing": {"W(110)": {"note": "These take the layer as given, though r²SCAN+rVV10 doesn't show it to stay at 150 or 250 or 350 °C.", "cell": "1.48 nm², with 111 atoms in the slab and its layer, 2×2 k-points and a cutoff of 540 eV", "not_searched": ["No further reaction was searched, since in the learned potential the precursor reacts freely with the face itself."], "whole_molecule": {"held_by": "bonding of its Mo to the face's W, bonding of its O to the face's W and bonding of its C to the face's W", "shortest_distances_Å": {"its O to the face's W": 2.02, "its Mo to the face's W": 2.66}, "height_of_its_Mo_above_the_undisturbed_layer's_highest_heavy_atom_Å": -1.4, "bader_charge_of_the_bound_molecule_e": -2.96, "binding_energy_eV": {"r²SCAN+rVV10": -6.12, "rev-vdW-DF2": -5.27, "optB88-vdW": -5.3, "spread": "0.85 eV (14%)"}, "vibrations": "estimated", "desorption": {"log10_prefactor_per_second_at_250_C": 23.4, "log10_rate_constant_per_second": {"r²SCAN+rVV10": [-49.0, -35.2, -25.8], "rev-vdW-DF2": [-38.9, -27.0, -18.9], "optB88-vdW": [-39.3, -27.3, -19.2], "spread": [10.1, 8.2, 6.9]}}}, "fastest_reaction_by_r²SCAN+rVV10_at_250_C": {"equation": "MoO₂(acac)₂ → C₁₀H₁₃MoO₆* + H*, by C–H scission", "sort": "scission of one of its C–H bonds", "lengths_at_its_top_Å": {"C–H, parting": 1.46}, "barrier_eV": {"r²SCAN+rVV10": 0.48, "rev-vdW-DF2": 0.43, "optB88-vdW": 0.43, "spread": "0.05 eV (10%)"}, "top_eV": {"r²SCAN+rVV10": -5.64, "rev-vdW-DF2": -4.84, "optB88-vdW": -4.87, "spread": "0.80 eV (14%)"}, "reaction_energy_eV": {"r²SCAN+rVV10": -6.53, "rev-vdW-DF2": -5.68, "optB88-vdW": -5.78, "spread": "0.85 eV (13%)"}, "vibrations": "estimated", "log10_prefactor_per_second_at_250_C": 12.6}, "log10_rate_of_the_fastest_reaction_per_site_per_second": {"r²SCAN+rVV10": [4.2, 4.1, 4.1], "rev-vdW-DF2": [4.2, 4.1, 4.1], "optB88-vdW": [4.2, 4.1, 4.1], "spread": [0.0, 0.0, 0.0]}}}, "comparison": {"about": "These are calculated steps on ideal slabs, and no forecast of whether or where a film grows, even where the methods agree. A rule that we built on such steps called 22 of 50 published cases of selective deposition rightly (44%), where always saying “no selectivity” gets 25. What follows comes from the same states as the rates above. The precursor's uptake is how often an empty site gains it for at least a second. Where the bound molecule stays that long, every collision is assumed to count, less any that a calculated saddle before that state turns back. Otherwise it's the collisions times the chance of its likeliest reaction that leaves its central atom there. It has a range where a product can fall back or carry that atom off, or where the whole molecule, if it ignored its neighbours, would fill most sites but leaves within a second, as the further step that uses that state up takes a second or no time. Where r²SCAN+rVV10 has a by-product leave within that second, its calculated exit is the further step, and gives no range. By our own criterion the inhibitor stays where a lone molecule takes the layer's form within 100 s at 100 Pa, and then can't return to the gas within a second. A form that loses an H to a metal, or an acidic one to a bare metallic nitride's N or a metal's adsorbed O (whose hop to the metal is assumed), stays instead unless it's over 0.2 eV uphill in free energy, with that H adsorbed or gone as H₂ at 0.1 Pa, and always where we lack the H's energy. The layer is then taken to be complete, unless heat removes one of its molecules, or takes one over the top of a scission on a metal (other than a β hydrogen's), within a second, which may only thin it, and the precursor then has no rate. Nor has it where a form that wouldn't last crosses such a top, or loses one of two fragments other than H, sooner than it returns to the gas. Otherwise, where no form stays the surface is taken to be clean, though a few molecules may still break there, and where only another form does, whose layer wasn't calculated, the precursor has no rate. A layer is full by our own cut-off on what a further molecule gains, and a missing molecule's site is as it was before the inhibitor came. Further bonds, cross-links and reactions of a molecule's leftover ligands are left out, and only a few sorts of loss were searched. A form that has given off a by-product is assumed not to return, though on a hydroxylated oxide it might, by taking a neighbouring OH's proton.", "the_inhibitor's_fate": {"W(110)": {"note": "These leave out a possible way of decomposing, which wasn't searched.", "r²SCAN+rVV10": ["thins or decomposes", "thins or decomposes", "thins or decomposes"], "rev-vdW-DF2": ["thins or decomposes", "thins or decomposes", "thins or decomposes"], "optB88-vdW": ["thins or decomposes", "thins or decomposes", "thins or decomposes"]}, "Si₃N₄": {"r²SCAN+rVV10": ["reacts too slowly to stay", "reacts too slowly to stay", "reacts too slowly to stay"], "rev-vdW-DF2": ["reacts too slowly to stay", "reacts too slowly to stay", "reacts too slowly to stay"], "optB88-vdW": ["reacts too slowly to stay", "reacts too slowly to stay", "reacts too slowly to stay"], "HSE06-D3(BJ)": ["reacts too slowly to stay", "reacts too slowly to stay", "reacts too slowly to stay"], "ωB97M-V": ["reacts too slowly to stay", "reacts too slowly to stay", "reacts too slowly to stay"]}}, "log10_of_the_precursor's_uptake_on_W(110)_over_that_on_Si₃N₄": {"without the inhibitor": {"r²SCAN+rVV10": [1.2, 2.2, 3.0], "rev-vdW-DF2": [3.0, 3.8, 4.2], "optB88-vdW": [0.1, 0.8, 1.7], "spread": [2.9, 3.0, 2.5]}}, "at_250_C": {"the inhibitor": "By r²SCAN+rVV10, on W(110) the inhibitor thins or decomposes, and on Si₃N₄ it reacts too slowly to stay. On W(110) heat breaks up a better-held molecule of the layer in very roughly 10^-6 s (C₄H₁₂NSi* → CH₃* + C₃H₉NSi*, +0.5 eV), though its fragments may rejoin. What that leaves can differ from the calculated gap.", "without the inhibitor": "By r²SCAN+rVV10, on W(110) the precursor binds by 6.3 eV and stays, and is assumed to be taken up at every collision, which is an upper limit, as any barrier on its way in is left out. On W(110) its bound state already has a bond far longer than in the gas, and so is partly reacted. On Si₃N₄ the precursor is taken up by reacting (N–H* + MoO₂(acac)₂ → N–MoO₂(acac)* + Hacac), at about 10^2 s⁻¹. On Si₃N₄ that reaction may have an easier way than the one that is given, so the rate may be too low. Its calculated uptake is at least tenfold faster on W(110) by r²SCAN+rVV10 and rev-vdW-DF2, but within tenfold on the two by optB88-vdW. It's over 1 s⁻¹ on both by all 3 methods."}}, "run_times": {"about": "Measured hours of all the calculations that this pair draws on, most of which other records share. A card is a GPU.", "programs": ["dft", "dft", "PET-MAD-S 1.6.0", "dft-python", "simple-dftd3 1.7"], "r²SCAN+rVV10": {"core_hours": 3881.23}, "rev-vdW-DF2": {"core_hours": 241.55}, "optB88-vdW": {"core_hours": 273.62}, "HSE06-D3(BJ)": {"core_hours": 38.82, "card_hours": 0.03}, "ωB97M-V": {"core_hours": 241.19, "card_hours": 0.06}, "searches, and other runs": {"core_hours": 763.99, "card_hours": 0.27}}}